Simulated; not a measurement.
{"formula": "MgV2O4", "space_group": "P-1", "property": "magnetocrystalline anisotropy and orbital moments", "method": {"name": "r²SCAN with spin–orbit coupling, in the projected form, by second variation", "program": "dft", "known_error": "Our tests hardly cover such a crystal, and so don't give its error. r²SCAN has no unique form for spins that can tilt. On 60 random magnets with small cells, in the DFT code but with older PAW data and coarser k-meshes, the spin–orbit part in its multicollinear form, which we trust less, differed from the projected form's by a median of 21%, and had the other sign for 6. In the projected form, second variation came within 10% of self-consistent runs for 56 of the 58 of those that had both."}, "notes": ["These values belong to the calculated collinear order, which may well not be the real one, and another order would have others.", "In the calculated order, spins are opposed in half of the V–V pairs at 2.93 Å and in all at 2.96 Å. The real crystal's pattern can be another.", "Spin–orbit coupling is added to the collinear state by second variation. In r²SCAN the spin moments within atomic spheres are V ±1.41 μB. This calculation leaves out the U, so its moments and gap differ from the ground state's. Without spin–orbit coupling, and on a rough k-mesh, the gap is about 0.5 eV.", "An element's sites are numbered as they come in the structure.", "The remaining notes are on the crystal's structure and ground state.", "In our tests on oxides, the gap in r²SCAN with a U missed measured ones by 0.5 eV on average, and was about as often too wide as too narrow.", "r²SCAN+U can choose the wrong magnetic order, or give one to a crystal that really has none.", "With a U, an order of the d orbitals can distort a crystal far more than it really does."], "caution": "Some of these results are doubtful; see the notes after them.", "values": {"anisotropy_constant_MJ_per_m3": 0.21, "anisotropy_energy_meV_per_magnetic_atom": 0.049, "easy_axis": "[1 0.82 0.17]", "hard_axis": "[1 −0.23 0.71]", "direction_is_clear_of_the_known_error": false, "orbital_moments_μB": {"spins along [1 0.82 0.17]": {"V": -0.037}, "spins along [1 −0.55 −0.71]": {"V": -0.032}}}, "structure": {"cell": {"a": 2.959, "b": 5.135, "c": 5.189, "alpha": 103.39, "beta": 105.72, "gamma": 90.68}, "sites": [["Mg", "1a", 0, 0, 0], ["V", "2i", 0.2359, 0.7339, 0.4615], ["O", "2i", 0.142, 0.3515, 0.2966], ["O", "2i", 0.3748, 0.1062, 0.7409]], "relaxed_in": "r²SCAN+U (U = 1 eV on V)", "starting_structure": "a calculated one from the Materials Project"}, "ground_state": {"method": "r²SCAN+U", "program": "dft", "energy_above_hull_meV_per_atom": 57, "magnetic_order": "antiferromagnetic"}, "notes_on_the_results": {"notes": ["These values may be far off, even in sign, since it is an insulator whose V has 2 of one spin's d orbitals, and none of the other's, over 80% full.", "The easiest direction comes out as [1 0.82 0.17]. Spins along [1 −0.55 −0.71] cost 0.049 meV per magnetic atom more, and along [1 −0.23 0.71], the hardest, 0.141. The barrier between the first two is K = 0.213 MJ/m³. K is less than semilocal functionals usually miss by in an insulator, so which direction is easier isn't settled.", "In meV per magnetic atom, the energy along [1 −0.55 −0.71] less that along [1 0.82 0.17] is made of +0.0272 from spin–orbit coupling in second variation and +0.0218 from the dipolar fields between the atoms (without a sample's shape). Half the change in each element's spin–orbit energy is Mg −0.0001, V +0.0259, O +0.0013. That splits what two elements cause together equally between them, and would add up to the first part if second order were exact.", "Orbital moments are means over a site's atoms, projected on orthogonalised (Löwdin) atomic orbitals, in second variation, and positive where parallel to the atom's spin.", "The dipolar part is summed over the spin density of the run without spin–orbit coupling. It leaves out each atom's field on itself, taking an atom to be all the points that lie nearest to it. With touching spheres as the atoms, it would be +0.0205 meV per magnetic atom, in place of +0.0218.", "In its projected form, r²SCAN sees the spin density only along the direction that is being tested, so a tilt of the spins away from that direction has no exchange field.", "The finest k-mesh has 960 points, with a smearing of 0.05 eV. The directions are compared by their free energies at that smearing. The PAW data and the cutoff, of 594 eV, are the defaults of the DFT code.", "The anisotropy is for 0 K, and includes the dipolar energy. We haven't tested the orbital moments against measurements. The anisotropy belongs to the distorted crystal, and can be quite different in space group C2/m, with which the relaxation began.", "The remaining notes are on the crystal's structure and ground state.", "The crystal's relaxation began in space group C2/m with 7 atoms in the primitive cell, and didn't keep that symmetry.", "The crystal lies 57 meV per atom above another structure of this formula, one from the Materials Project in space group I4_1/a."]}, "run_times": {"this_property": ["r²SCAN single point, 2 runs (14 atoms, spin-polarised): 20 s (64 k-points) and 28 s (120 k-points) on 4 vCPUs (Intel Xeon).", "NumPy and SciPy, dipolar sum over the spin density: 7 s on 4 vCPUs (Intel Xeon).", "r²SCAN single point with force-theorem magnetic anisotropy, continued from the converged state (14 atoms, 120 k-points, 960-point k-mesh for the non-self-consistent bands, spin-polarised): 7.9 min on 4 vCPUs (Intel Xeon).", "Together these used 35 vCPU-minutes."]}}